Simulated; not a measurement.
{"formula": "Rb2Na2OsO6", "space_group": "C2/m", "property": "orbital make-up of the electronic states", "method": {"name": "r²SCAN, with Löwdin's projections of the states", "program": "our DFT code", "known_error": "In our tests on 61 crystals, our DFT code and VASP agreed within 0.05 eV on a centre and 1 point on a share nine times in ten, but another choice of orbitals often changes a share by 10 to 60% of itself, and typically moves a centre by 0.1 eV, or by 0.3 for an early metal's d and 0.7 for a metal's p."}, "notes": ["Our DFT code projects the states on free atoms' orbitals, made orthogonal by Löwdin's method, and our own script averages over energy, so counts and shares are approximate.", "A shell's centre is the mean energy of the middle 80% of its filled states, over all its element's atoms, and its marks are the means around their 10% and 90% points. Its count includes its share of the bonds, so a formally empty shell has one too.", "What a shell has below the lowest energy that is counted, as in the 2s bands of N, O and F, is left out, so its count can be short.", "Energies are from the valence-band top, and states are counted down to −12 eV, or −17 for Rb 4p. A shell may have gaps between its marks, so its centre is a mean and needn't be a level. Weight in a distant band can pull a mark far out, and the centre too.", "The shares of the highest filled and the lowest empty state are means over any states that are degenerate with them. Those within 0.3 eV can differ, since a flatter band nearby can outweigh that state.", "The rest of the states lies in shells that aren't named, such as most elements' outer s, or in no orbital, as between the atoms. Most metals' empty p shells aren't projected on, so their neighbours' counts and shares take in part of that weight.", "These states are calculated without spin–orbit coupling, which would split Os 5d and Rb 4p.", "The remaining notes are on the crystal's structure and ground state.", "The gap in r²SCAN is typically 20 to 30% too narrow, by our tests."], "values": {"filled_shells": {"Rb 4p": {"electrons_per_atom": 5.9, "centre_eV": -9.58, "lower_mark_eV": -10.3, "upper_mark_eV": -9.0}, "Os 5d": {"electrons_per_atom": 4.6, "centre_eV": -5.24, "lower_mark_eV": -5.4, "upper_mark_eV": -5.1}, "O 2p": {"electrons_per_atom": 4.9, "centre_eV": -1.78, "lower_mark_eV": -5.2, "upper_mark_eV": -0.2}}, "shares_within_0.3_eV_of_the_valence_band_top_percent": {"O 2p": 98, "the rest": 2}, "shares_within_0.3_eV_of_the_conduction_band_bottom_percent": {"O 2p": 48, "Os 5d": 43, "the rest": 9}, "shares_of_the_highest_filled_state_percent": {"O 2p": 99, "the rest": 1}, "shares_of_the_lowest_empty_state_percent": {"Os 5d": 44, "O 2p": 43, "the rest": 13}}, "structure": {"cell": {"a": 5.923, "b": 9.668, "c": 6.625, "beta": 109.32}, "sites": [["Rb", "4g", 0, 0.1803, 0], ["Na", "4h", 0, 0.3396, 0.5], ["Os", "2c", 0, 0, 0.5], ["O", "4i", 0.1984, 0, 0.3326], ["O", "8j", 0.1897, 0.1361, 0.6716]], "relaxed_in": "r²SCAN", "starting_structure": "a calculated one from the Alexandria database"}, "ground_state": {"method": "r²SCAN", "program": "our DFT code", "energy_above_hull_meV_per_atom": 32, "magnetic_order": "none"}, "notes_on_the_results": {"notes": ["The highest energy at which Rb 4p holds most of the states is −8.92 eV, and the next band begins 3.40 eV above that."]}, "run_times": {"this_property": ["Our DFT code, r²SCAN single point with density of states (11 atoms, 100 k-points, 1,296-point k-mesh for the density of states): 25 s on 16 vCPUs (Intel Xeon)."]}}